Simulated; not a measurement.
{"formula": "BiTeI", "space_group": "P6_3mc", "property": "refractive index and optical absorption", "method": {"name": "r²SCAN+rVV10 by independent particles, moved to HSE06's gap, without excitons, local fields, phonons or spin–orbit coupling", "program": "dft", "known_error": "In our test on PbTe, whose gap spin–orbit coupling nearly closes, this method falsely made it a solar cell of 28% efficiency."}, "notes": ["Local fields would lower the index and the absorption most for light polarised perpendicular to its layers. In our tests on four layered semiconductors, that index less the one within the layers was 0.2 to 0.6 too high, so a large birefringence may be half the real one, and a small one many times too small or of the wrong sign. If p, d or f levels of Bi, Te and I form a band edge, spin–orbit coupling mixes them, which can brighten a weak or forbidden transition, though not one that parity forbids.", "The onsets share the error of HSE06's gap. In our tests on 56 compounds of Tl, Pb or Bi, HSE06 without spin–orbit coupling missed the measured gap by 0.5 eV on average, and was usually too wide.", "The remaining notes are on the crystal's structure and ground state.", "The ground state's two gaps alone don't show whether spin–orbit coupling has inverted the bands.", "Without spin–orbit coupling, the gap in r²SCAN+rVV10 of a compound of Pb, Bi or Po can be far wider than the real one, as it is in PbTe and Bi₂Te₃.", "With spin–orbit coupling a gap in r²SCAN+rVV10 is usually too narrow, unless the bands are inverted, so it needn't be nearer the real one than the gap without."], "caution": "Some of these results are doubtful; see the notes after them.", "structure": {"cell": {"a": 4.354, "c": 14.067}, "sites": [["Bi", "2b", "1/3", "2/3", 0], ["Te", "2b", "1/3", "2/3", 0.3788], ["I", "2a", 0, 0, 0.1494]], "relaxed_in": "r²SCAN+rVV10", "starting_structure": "a guess, made by putting other elements into another crystal's structure, and relaxing or resizing it with learned potentials"}, "values": {"refractive_index_at_long_wavelengths": 3.32, "electronic_permittivity": 11.0, "refractive_index_at_589_nm": 4.37, "refractive_index_at_589_nm_by_polarisation": {"across c": 4.6, "along c": 3.88}, "birefringence_at_long_wavelengths": 0.198, "birefringence_at_589_nm": 0.718, "abbe_number": null, "onset_of_direct_absorption_at_1_per_μm_eV": 1.78, "onset_above_band_gap_eV": 0.08, "onset_of_direct_absorption_at_10_per_μm_eV": 2.24, "direct_absorption_at_589_nm_per_μm": 3.7, "efficiency_of_an_ideal_solar_cell_0.5_μm_thick_by_direct_absorption_percent": 25.4}, "measured": ["Measured on BiTeI (P3m1): electronic permittivity 19 (in the basal plane)."], "ground_state": {"method": "r²SCAN+rVV10", "program": "dft", "energy_above_hull_meV_per_atom": 0, "magnetic_order": "none"}, "notes_on_the_results": {"notes": ["Spin–orbit coupling takes much of HSE06's gap, so this spectrum, which lacks it, may be far from the real one.", "Every transition is moved up by 0.22 eV, which makes the least direct gap 1.74 eV, as in HSE06. The band gap in HSE06 is 1.71 eV, and without phonons nothing is absorbed between the two.", "The transition across r²SCAN+rVV10's least direct gap, at Γ, is weak: its Kane energy 2|p|²/m is 0.86 eV, as a mean over polarisations (0.00 across c and 2.6 along c). The first transition at that point whose mean Kane energy is 1 eV or more lies 0.55 eV higher.", "The polarisations' onsets lie close together: their spread, from where one reaches 1 per μm to where all do, is 0.04 eV.", "Up to 9 eV, the mean ε₂, smoothed by 0.1 eV, has peaks of 26 at 3.3 eV, 22 at 3.9 eV, 2.5 at 6.4 eV and 5.1 at 8.1 eV.", "Light of 589 nm lies above the direct gap, so the index there is the real part of a complex one, which we haven't tested and which can change fast with the wavelength. The mean index rises by 0.6032 from 656 to 486 nm, for an Abbe number of 5.6, which doesn't count, since the crystal absorbs at or near those wavelengths.", "Sunlight (AM1.5G) offers 22.3 mA/cm² above the band gap of 1.71 eV, of which a film 500 nm thick on a mirror, with no reflection at its front, absorbs 19.6. With only the radiative loss of a perfect absorber with that gap, a film's efficiency would be 25.4%.", "Spin–orbit coupling, which is left out, narrows the least direct gap by 1.29 eV, and may move the onsets by as much. The absorption at 589 nm could then be much stronger. A solar cell's efficiency could be far from this one.", "Spin–orbit coupling may invert these bands, which would make this spectrum's edge false."]}, "run_times": {"this_property": ["HSE06 single point with band energies (6 atoms, 72 k-points, bands at 3 k-points): 35 s on 16 vCPUs (Intel Xeon).", "r²SCAN+rVV10 single point with independent-particle optics (6 atoms, 98 k-points, 88 bands, k·p interpolation between the k-points): 60 s on 4 vCPUs (Intel Xeon).", "r²SCAN+rVV10 single point with independent-particle optics (6 atoms, 98 k-points, 1 k-point for the optics, 14 empty bands): 36 s on 4 vCPUs (Intel Xeon).", "Together these used 16 vCPU-minutes."]}}